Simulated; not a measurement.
{"formula": "CdZnS2", "space_group": "I-42d", "property": "electric field gradients and quadrupole couplings", "method": {"name": "r²SCAN", "program": "dft", "known_error": "In our tests on 74 crystals, 83 quadrupole couplings of various elements lay typically 10% from the measured ones, and within 25% four times in five, though small ones can be far off."}, "notes": ["The gradients are for atoms at rest. Vzz is the tensor's principal value of largest size. A coupling is the size of eQVzz/h, for the isotope's tabulated quadrupole moment Q (Stone, IAEA, INDC(NDS)-0833, 2021).", "The remaining notes are on the crystal's structure and ground state.", "The gap in r²SCAN is typically 20 to 30% too narrow, by our tests."], "structure": {"cell": {"a": 5.661, "c": 11.116}, "sites": [["Cd", "4a", 0, 0, 0], ["Zn", "4b", 0, 0, 0.5], ["S", "8d", 0.2803, 0.25, 0.125]], "relaxed_in": "r²SCAN", "starting_structure": "a calculated one from the Alexandria database"}, "values": {"sites": {"Cd": {"Vzz_1e21_V_per_m2": 2.41, "asymmetry": 0.0}, "Zn": {"Vzz_1e21_V_per_m2": -0.58, "asymmetry": 0.0, "Vzz_axis": "along c", "isotope": "67Zn", "quadrupole_coupling_size_MHz": 1.71, "highest_NQR_line_MHz": 0.513}, "S": {"Vzz_1e21_V_per_m2": -0.84, "asymmetry": 0.32, "isotope": "33S", "quadrupole_coupling_size_MHz": 1.42, "highest_NQR_line_MHz": 0.72}}}, "ground_state": {"method": "r²SCAN", "program": "dft", "energy_above_hull_meV_per_atom": 8, "magnetic_order": "none"}, "run_times": {"this_property": ["r²SCAN single point with electric field gradients (8 atoms, 245 k-points): 10 s on 4 vCPUs (AMD EPYC)."]}}